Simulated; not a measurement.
{"formula": "TlAcFe2O6", "space_group": "Imm2", "property": "band gap", "method": {"name": "HSE06, without phonons or spin–orbit coupling, but for the values that name the coupling", "program": "dft", "known_error": "In our tests on 44 magnetic insulators of 3d metals, HSE06 missed the measured gap, mostly an edge of absorption, by 0.7 eV on average, and was usually too wide."}, "notes": ["That is with the moments along c, and is only an estimate, since a magnet's band edges may be other states in the two methods.", "Coordinates of k are in the reciprocal axes of the conventional cell.", "The remaining notes are on the crystal's structure and ground state.", "r²SCAN+U can choose the wrong magnetic order, or give one to a crystal that really has none."], "values": {"band_gap_eV": 1.72, "gap_type": "indirect", "valence_top_at": "zone-boundary point k = (0, 0.5, 0.5)", "conduction_bottom_at": "Γ", "least_direct_gap_eV": 2.25, "least_direct_gap_at": "Γ", "band_gap_with_spin_orbit_eV": 1.74, "sizes_of_the_largest_moments_within_atomic_spheres_μB": {"Fe": 3.94}}, "structure": {"cell": {"a": 5.652, "b": 7.842, "c": 5.506}, "sites": [["Tl", "2a", 0, 0, 0], ["Fe", "4d", 0, 0.2549, 0.4755], ["Ac", "2b", 0, 0.5, 0.9711], ["O", "2a", 0, 0, 0.6022], ["O", "2b", 0, 0.5, 0.4093], ["O", "8e", 0.2322, 0.1996, 0.2067]], "relaxed_in": "r²SCAN+U (U = 2.5 eV on Fe)", "starting_structure": "a calculated one from the Alexandria database"}, "ground_state": {"method": "r²SCAN+U", "program": "dft", "energy_above_hull_meV_per_atom": 45, "band_gap_eV": 0.85, "band_gap_with_spin_orbit_eV": 0.87, "magnetic_order": "antiferromagnetic"}, "notes_on_the_results": {"notes": ["The gap with spin–orbit coupling is HSE06's, plus the 0.02 eV that the coupling adds to the gap in r²SCAN+U on this structure."]}, "run_times": {"this_property": ["HSE06 single point (10 atoms, 4×4×4 k-mesh, spin-polarised): 29 s on 16 vCPUs (Intel Xeon)."]}}